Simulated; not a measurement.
{"formula": "RbBS3", "space_group": "P2_1/c", "property": "orbital make-up of the electronic states", "method": {"name": "r²SCAN, with Löwdin's projections of the states", "program": "our DFT code", "known_error": "In our tests on 61 crystals, our DFT code and VASP agreed within 0.05 eV on a centre and 1 point on a share nine times in ten, but another choice of orbitals often changes a share by 10 to 60% of itself, and typically moves a centre by 0.1 eV, or by 0.3 for an early metal's d and 0.7 for a metal's p."}, "notes": ["Our DFT code projects the states on free atoms' orbitals, made orthogonal by Löwdin's method, and our own script averages over energy, so counts and shares are approximate.", "A shell's centre is the mean energy of the middle 80% of its filled states, over all its element's atoms, and its marks are the means around their 10% and 90% points. Its count includes its share of the bonds, so a formally empty shell has one too.", "Energies are from the valence-band top, and states are counted down to −17 eV. A shell may have gaps between its marks, so its centre is a mean and needn't be a level. Weight in a distant band can pull a mark far out, and the centre too.", "The shares of the highest filled and the lowest empty state are means over any states that are degenerate with them. Those within 0.3 eV can differ, since a flatter band nearby can outweigh that state.", "The rest of the states lies in shells that aren't named, such as most elements' outer s, or in no orbital, as between the atoms. Most metals' empty p shells aren't projected on, so their neighbours' counts and shares take in part of that weight.", "These states are calculated without spin–orbit coupling, which would split Rb 4p.", "The remaining notes are on the crystal's structure and ground state.", "The gap in r²SCAN is typically 20 to 30% too narrow, by our tests."], "structure": {"cell": {"a": 7.128, "b": 11.925, "c": 5.83, "beta": 105.04}, "sites": [["Rb", "4e", 0.2412, 0.0802, 0.2976], ["B", "4e", 0.2084, 0.7317, 0.1839], ["S", "4e", 0.0557, 0.6962, 0.8731], ["S", "4e", 0.31, 0.5972, 0.348], ["S", "4e", 0.4337, 0.6772, 0.6689]], "relaxed_in": "r²SCAN", "starting_structure": "a measured one from the Crystallography Open Database"}, "values": {"filled_shells": {"Rb 4p": {"electrons_per_atom": 6.0, "centre_eV": -10.81, "lower_mark_eV": -10.9, "upper_mark_eV": -10.7}, "B 2p": {"electrons_per_atom": 2.3, "centre_eV": null, "lower_mark_eV": null, "upper_mark_eV": -2.4}, "S 3p": {"electrons_per_atom": 4.4, "centre_eV": -3.14, "lower_mark_eV": -7.3, "upper_mark_eV": -0.6}}, "shares_within_0.3_eV_of_the_valence_band_top_percent": {"S 3p": 95, "B 2p": 1, "the rest": 3}, "shares_within_0.3_eV_of_the_conduction_band_bottom_percent": {"S 3p": 72, "B 2p": 4, "the rest": 24}, "shares_of_the_highest_filled_state_percent": {"S 3p": 97, "B 2p": 1, "the rest": 2}, "shares_of_the_lowest_empty_state_percent": {"S 3p": 62, "B 2p": 5, "the rest": 33}}, "ground_state": {"method": "r²SCAN", "program": "our DFT code", "energy_above_hull_meV_per_atom": 0, "magnetic_order": "none"}, "notes_on_the_results": {"notes": ["Part of B 2p lies far down, among the s bands, which pull its lower mark down to −14.1 eV, and can pull its centre too, which comes out at −6.84 eV, so neither is given as a value.", "The highest energy at which Rb 4p holds most of the states is −10.64 eV, and the next band begins 3.15 eV above that."]}, "run_times": {"this_property": ["Our DFT code, r²SCAN single point with density of states (20 atoms, 60 k-points, 400-point k-mesh for the density of states): 32 s on 16 vCPUs (AMD EPYC)."]}}